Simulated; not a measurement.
{"formula": "MgZn3", "space_group": "P6_3/mmc", "property": "optical response and colour of a metal", "method": {"name": "r²SCAN", "program": "dft", "known_error": "In our tests on 21 metals, its reflectance near 633 nm missed the measured one by 4 percentage points in the median, but by 19 to 28 in copper, TiN and AuAl₂, and in an earlier test by 38 in VN."}, "notes": ["The spectrum is that of independent particles, without local fields or spin–orbit coupling. The free electrons' damping isn't calculated, but taken as 0.1 eV. The transitions between bands are smeared by 0.1 eV, and their lifetimes, which would smooth peaks and dips, are left out.", "A reflectance is a flat surface's at normal incidence, and the colour is that of its mirror reflection in daylight. They and ε are means over polarisations. The film is free-standing and has that mean ε, and the sunlight is AM1.5G. The sphere is far smaller than the wavelength, and a value for a range is a mean over photon energy.", "The lowest plasmon is taken as the first energy at which ε₁ rises through zero with an ε₂ under 2, or under 5 if that zero is sharp. The strongest peak of energy loss can lie far higher. Over 8 eV ε₁ often grazes zero, so the plasmon can be many eV wide, and another zero could have counted. Its energy hasn't been tested against measurement."], "caution": "The crystal's structure or ground state is in some doubt; see the notes after the results.", "values": {"unscreened_plasma_energy_of_free_electrons_eV": 7.17, "least_unscreened_plasma_energy_over_polarisations_eV": 7.1, "polarisation_of_plasmon_and_onset": "none, as they are those of the mean ε", "lowest_plasmon_eV": 12.41, "interband_onset_eV": null, "reflectance_percent": {"450 nm": 84, "550 nm": 83, "633 nm": 84, "650 nm": 84}, "permittivity_at_633_nm": {"ε1": -37, "ε2": 28}, "interband_ε2": {"0.5 eV": 93, "0.75 eV": 68, "1 eV": 81, "1.25 eV": 83, "1.5 eV": 72, "2 eV": 26, "3 eV": 8.1, "5 eV": 1.5}, "plasmonic_quality_−ε1/ε2_at_633_nm": 1.4, "colour_CIELAB": {"L*": 93, "a*": 1, "b*": -1, "C*": 1}, "sunlight_absorbed_by_an_opaque_piece_percent": 18, "daylight_through_a_10_nm_film_percent": 11, "width_of_hyperbolic_range_eV": 0.0, "absorption_of_a_small_sphere_in_water_um2_per_um3": {"400 to 700 nm": 5.0, "700 to 1350 nm": 1.5}, "mean_interband_ε2_from_800_to_2500_nm": 78}, "structure": {"cell": {"a": 5.738, "c": 4.37}, "sites": [["Mg", "2c", "1/3", "2/3", 0.25], ["Zn", "6h", 0.8402, 0.6804, 0.25]], "relaxed_in": "r²SCAN", "starting_structure": "a calculated one from the Materials Project"}, "ground_state": {"method": "r²SCAN", "program": "dft", "energy_above_hull_meV_per_atom": 69, "magnetic_order": "none"}, "notes_on_the_results": {"notes": ["The free electrons' plasma energy is 7.17 eV (7.1 across c and 7.3 along c). With the transitions between bands, the lowest plasmon lies at 12.41 eV, where the mean ε₁ rises through zero and ε₂, with the free electrons' part, is 0.62.", "Up to 8 eV, the mean ε₂ of the transitions between bands has a local peak of 82 at 1.2 eV. It is already over 1 at 0.3 eV, the lowest energy that is looked at, so no onset is given. A clear window, in which it stays under 1 just above the plasmon, is looked for only where the plasmon lies under 5 eV.", "At 633 nm, depending on the polarisation, it reflects 85% across c and 82% along c, a contrast of 3 points.", "The absorption of a small sphere of it in water has no strong, clear peak between 0.5 and 5 eV, but rises to 75 μm² per μm³ by 5 eV. The sphere's plasmon needs ε₁ near −3.5 and a small ε₂.", "The remaining notes are on the crystal's structure and ground state.", "Another structure of this formula, one from Alexandria in space group R-3m, lies 45 meV per atom below the crystal."]}, "run_times": {"this_property": ["r²SCAN single point with independent-particle optics (8 atoms, 640 k-points, 89 bands, k·p interpolation between the k-points): 37 s on 4 vCPUs (AMD EPYC)."]}}